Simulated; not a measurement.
{"formula": "BaPd3O4", "space_group": "Pm-3n", "property": "band gap", "method": {"name": "HSE06, without phonons or spin–orbit coupling, but for the values that name the coupling", "program": "dft", "known_error": "We have no test on such crystals, and in our tests on nine compounds of Pd, Pt or Ir without moments, none an oxide, fluoride or chloride, HSE06 missed the measured gap by 0.3 eV on average, either way."}, "notes": ["The change that spin–orbit coupling makes to the gap is from HSE06 made self-consistent with it."], "caution": "Some of these results are doubtful; see the notes after them.", "values": {"band_gap_eV": 0.27, "gap_type": "direct", "valence_top_at": "Γ", "conduction_bottom_at": "Γ", "least_direct_gap_eV": 0.27, "band_gap_with_spin_orbit_eV": 0.2, "least_direct_gap_with_spin_orbit_eV": 0.2}, "structure": {"cell": {"a": 5.974}, "sites": [["Ba", "2a", 0, 0, 0], ["Pd", "6c", 0.25, 0, 0.5], ["O", "8e", 0.25, 0.25, 0.25]], "relaxed_in": "r²SCAN", "starting_structure": "a calculated one from the Alexandria database"}, "ground_state": {"method": "r²SCAN", "program": "dft", "energy_above_hull_meV_per_atom": 46, "band_gap_eV": 0.0, "magnetic_order": "none"}, "notes_on_the_results": {"notes": ["In so narrow a gap the coupling may have inverted the bands, which this calculation doesn't check.", "The remaining notes are on the crystal's structure and ground state.", "The ground state's bands, in r²SCAN, touch or overlap only slightly, and that functional can close a real gap."]}, "run_times": {"this_property": ["HSE06 single point with band energies, 3 runs (16 atoms, 5×5×5 k-mesh): from 83 s (bands at 7 k-points) to 87 s (bands at 3 k-points) on 16 vCPUs (Intel Xeon), summing to 4.3 min.", "HSE06 single point (16 atoms, 5×5×5 k-mesh): 26 s on 16 vCPUs (Intel Xeon).", "r²SCAN+SOC single point with band energies (16 atoms, 128 k-points, with a search for the band edges over many further k-points): 18 s on 16 vCPUs (Intel Xeon).", "HSE06+SOC single point with band energies, 3 runs (16 atoms, 5×5×5 k-mesh): from 4.1 min (bands at 1 k-point) to 5.5 min (bands at 3 k-points) on 32 vCPUs (Intel Xeon), summing to 15 min.", "Together these used 9.1 vCPU-hours."]}}